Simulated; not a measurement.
{"formula": "YBiPdSe3", "space_group": "Cmcm", "property": "optical response and colour of a metal", "method": {"name": "r²SCAN+rVV10", "program": "dft", "known_error": "In our tests on 21 metals, its reflectance near 633 nm missed the measured one by 4 percentage points in the median, but by 19 to 28 in copper, TiN and AuAl₂, and in an earlier test by 38 in VN."}, "notes": ["The spectrum is that of independent particles, without local fields or spin–orbit coupling. The free electrons' damping isn't calculated, but taken as 0.1 eV. The transitions between bands are smeared by 0.1 eV, and their lifetimes, which would smooth peaks and dips, are left out.", "A reflectance is a flat surface's at normal incidence, and the colour is that of its mirror reflection in daylight. They and ε are means over polarisations. The film is free-standing and has that mean ε, and the sunlight is AM1.5G. The sphere is far smaller than the wavelength, and a value for a range is a mean over photon energy.", "Local fields would change ε most for light polarised perpendicular to its layers."], "caution": "Some of these results are doubtful; see the notes after them.", "structure": {"cell": {"a": 3.961, "b": 13.757, "c": 10.749}, "sites": [["Y", "4a", 0, 0, 0], ["Bi", "4c", 0, 0.1967, 0.25], ["Pd", "4c", 0, 0.5546, 0.25], ["Se", "4c", 0, 0.9256, 0.25], ["Se", "8f", 0, 0.3527, 0.5429]], "relaxed_in": "r²SCAN+rVV10", "starting_structure": "a calculated one from the Open Quantum Materials Database"}, "values": {"unscreened_plasma_energy_of_free_electrons_eV": null, "polarisation_of_plasmon_and_onset": "none, as they are those of the mean ε", "lowest_plasmon_eV": null, "interband_onset_eV": 0.75, "reflectance_percent": {"450 nm": 44, "550 nm": 44, "633 nm": 44, "650 nm": 44}, "permittivity_at_633_nm": {"ε1": 14, "ε2": 15}, "interband_ε2": {"0.5 eV": 0.1, "0.75 eV": 1.0, "1 eV": 3.1, "1.25 eV": 6.1, "1.5 eV": 10, "2 eV": 15, "3 eV": 12, "5 eV": 8.8}, "colour_CIELAB": {"L*": 72, "a*": 0, "b*": 0, "C*": 0}, "sunlight_absorbed_by_an_opaque_piece_percent": 58, "daylight_through_a_10_nm_film_percent": 28, "width_of_hyperbolic_range_eV": 0.0, "absorption_of_a_small_sphere_in_water_um2_per_um3": {"400 to 700 nm": 11, "700 to 1350 nm": 2.1}, "mean_interband_ε2_from_800_to_2500_nm": 4.2}, "ground_state": {"method": "r²SCAN+rVV10", "program": "dft", "energy_above_hull_meV_per_atom": 105, "magnetic_order": "none"}, "notes_on_the_results": {"notes": ["In this method it is a semimetal, whose few free carriers depend on how the Fermi level is smeared. Their plasma energy comes out about 0.6 eV (0.7 along a, 0.6 along b and 0.4 along c), which is too rough to count as a value, and the plasmon gets none either.", "Up to 8 eV, the mean ε₂ of the transitions between bands has local peaks of 16 at 2.6 eV and 11 at 4.0 eV. It first reaches 1 at 0.75 eV.", "At 633 nm, by axis, ε is 14 + 22i along a, 11 + 12i along b and 17 + 11i along c. Depending on the polarisation, it reflects 50% along a, 40% along b and 43% along c, a contrast of 10 points.", "The absorption of a small sphere of it in water has no strong, clear peak between 0.5 and 5 eV, but rises to 44 μm² per μm³ by 5 eV. The sphere's plasmon needs ε₁ near −3.5 and a small ε₂.", "From 4.89 eV to 7.51 eV, ε₁ is negative for one polarisation and positive for another, and that is the widest of several such stretches. But to count as hyperbolic it has to be larger in size than ε₂ in both, and no such range is 0.05 eV wide. Within that stretch it comes nearest at 6.16 eV, where ε is −1.6 + 6.9i along a, 2.7 + 6.3i along b and −2.1 + 5.8i along c.", "The remaining notes are on the crystal's structure and ground state.", "The ground state's bands, in r²SCAN+rVV10, touch or overlap only slightly, and that functional can close a real gap.", "Spin–orbit coupling takes the ground state's density of states at the Fermi level from 0.04 to 0.08 per eV per atom."]}, "run_times": {"this_property": ["r²SCAN+rVV10 single point with independent-particle optics (12 atoms, 192 k-points, 194 bands, k·p interpolation between the k-points): 64 s on 16 vCPUs (Intel Xeon)."]}}